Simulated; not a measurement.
{"formula": "Co2Al3", "space_group": "I4/mmm", "property": "relaxed structure and formation energy", "method": {"name": "r²SCAN", "program": "dft", "known_error": "On magnetic metals in our tests, it missed measured formation enthalpies by 0.08 eV per atom and volumes by 2% on average. Its competing phases and elements may have used one too. Put on one zero, their energies agreed within 0.13 meV per atom in nine of ten, but about one magnetic run in fifty ended in another state."}, "notes": ["A learned potential took the relaxation's first steps, and DFT finished it. No distortion of lower symmetry was looked for, except any that an order of spins or orbitals brings, so the crystal may be unstable against one.", "The hull is built from a list of measured and predicted phases of these elements, in the same method. Most of those were relaxed by a learned potential and then loosely by DFT, which in a few left the potential's cell as it was.", "In our tests the cohesive energies of 22 transition metals missed by 0.4 eV per atom on average, and a compound carries its elements' errors in proportion.", "The states at the Fermi level are averaged over about 0.1 eV.", "A label such as Al1 counts that element's sites, in the structure's order.", "The formation energy is relative to ferromagnetic fcc Co (lower in r²SCAN than its usual form) and fcc Al.", "r²SCAN puts the magnetic metals Cr, Fe and Co too low in energy beside many of their compounds, so one that has been made can seem unstable, most of all where that element is among its competing phases. In our tests, the formation energies of CoSb, Co₂P, Zr₂Co, HfCo₂, FeGe, FeSi and Cr₃Si lay about 0.1 to 0.2 eV per atom above measured ones, but those of Pt's alloys with Cr or Fe (CrPt₃, FePt, FePt₃ and Fe₃Pt) lay about as far below.", "r²SCAN can give a metal moments that are too large, or that the real one lacks, and can choose the wrong order."], "caution": "Some of these results are doubtful; see the notes after them.", "values": {"formation_energy_eV_per_atom": -0.458, "energy_above_hull_meV_per_atom": 19, "cohesive_energy_eV_per_atom": 4.5, "band_gap_eV": 0.0, "states_at_fermi_level_per_eV_per_atom": 0.24, "unenhanced_sommerfeld_coefficient_mJ_per_K2_per_mol_of_atoms": 0.57, "density_g_per_cm3": 5.42, "volume_Å3_per_atom": 12.19, "magnetic_order": "antiferromagnetic", "kind_of_order_is_decided_in_this_method": false, "net_moment_μB_per_formula_unit": 0.0, "dimensions_of_bonding": 3, "is_polar": false, "nearest_neighbours_Å": {"Co–Al": 2.42}, "neighbours": {"Co": "9 Al (4 at 2.42, 4 at 2.53 and 1 at 2.92 Å) and 1 Co at 2.86 Å", "Al1": "8 Co at 2.53 Å and 6 Al (2 at 2.66 and 4 at 2.95 Å)", "Al2": "5 Co (4 at 2.42 and 1 at 2.92 Å) and 9 Al (1 at 2.66, 4 at 2.68 and 4 at 2.95 Å)"}, "lowest_mixture_of_other_formulas": [{"formula": "CoAl", "space_group": "Pm-3m", "share_of_atoms": 0.533, "formation_energy_eV_per_atom": -0.537, "structure_is_from": "the Materials Project"}, {"formula": "Co2Al5", "space_group": "P6_3/mmc", "share_of_atoms": 0.467, "formation_energy_eV_per_atom": -0.408, "structure_is_from": "the Materials Project"}], "energy_above_that_mixture_meV_per_atom": 19}, "structure": {"cell": {"a": 2.949, "c": 14.02}, "sites": [["Co", "4e", 0, 0, 0.3981], ["Al", "2a", 0, 0, 0], ["Al", "4e", 0, 0, 0.1899]], "relaxed_in": "r²SCAN", "before_relaxation": {"source": "a calculated one from the Alexandria database", "space_group": "I4/mmm", "cell": {"a": 2.957, "c": 14.264}, "sites": [["Co", "4e", 0, 0, 0.3985], ["Al", "2a", 0, 0, 0], ["Al", "4e", 0, 0, 0.189]]}}, "notes_on_the_results": {"notes": ["Another structure of this formula, one built by analogy with a form of Ni₂Al₃, in space group P-3m1, lies 109 meV per atom above the crystal.", "The relaxed crystal is itself among the listed phases, one from Alexandria.", "The magnetic order is undecided, since the lowest states are too close to rank with confidence.", "Its electrons could fill whole bands, but these overlap the next by at least 1.97 eV."]}, "run_times": {"relaxation_and_ground_state": ["The learned potential PET-OMat, first guess at the structure, which DFT may not use (5 atoms): 8 s on 4 vCPUs (Intel Xeon).", "r²SCAN single point, 12 runs: from 5 s (5 atoms, 800 k-points, light settings) to 38 s (5 atoms, 1,600 k-points, spin-polarised) on 4 vCPUs, summing to 2.4 min.", "r²SCAN single point, 5 runs (spin-polarised): from 6 s (10 atoms, 400 k-points, light settings) to 15 s (20 atoms, 400 k-points, light settings) on 16 vCPUs (AMD EPYC), summing to 46 s.", "r²SCAN relaxation, 2 runs (spin-polarised): 19 s (5 atoms, 675 k-points, 5 steps) and 46 s (10 atoms, 360 k-points, 7 steps) on 4 vCPUs (Intel Xeon).", "r²SCAN relaxation (10 atoms, 324 k-points, spin-polarised, 6 steps): 8 s on 16 vCPUs (AMD EPYC).", "r²SCAN single point with band energies (10 atoms, 800 k-points, bands at 198 k-points, spin-polarised): 13 s on 16 vCPUs (AMD EPYC).", "Together these used 32 vCPU-minutes."]}}